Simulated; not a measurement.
{"series": "Capture at the levels of C_Si–Mg_Si in β-Si₃N₄", "what_changes": "the charge", "about": "These values are gathered from the members' own records, and the series may have further members that aren't given here. A pair of members is compared in the methods that have both. The methods disagree on it if two put it in opposite orders, each by more than any stated margin, and it's otherwise too close to tell if one is within that margin. Signs are counted likewise. A percentage is null where the mean size is within the margin. Agreement between methods doesn't show that they're right.", "quantities": [{"quantity": "the level above the valence band, in eV", "methods_and_checks": ["DFT, in supercells of 120 to 224 sites, with the screened hybrid HSE06, r²SCAN with 1/ε∞ of exact exchange (DD-r²SCAN), the middle-range hybrid HISS and plain r²SCAN. Each has its own band edges and its own curves, along the line between the two charges' minima. A small v is a vacancy. HSE06's levels passed their lab check, missing 55 measured ones, mostly in Si, Ge and GaN, by 0.13 eV on average (10% of the gap), while HISS's and r²SCAN's failed it. HSE06's differences within a host missed by 0.14 eV, nearly their own mean size, its only three in oxides were about 0.4 eV too shallow, and no gate oxide or silicon nitride was checked."], "members": [{"member": "(+1/0)", "HSE06": 0.58, "DD-r²SCAN": 1.11, "HISS": 1.01, "r²SCAN": 0.02}, {"member": "(0/-1)", "note": "Its own record has further notes.", "HSE06": 2.03, "DD-r²SCAN": 2.31, "HISS": 2.45, "r²SCAN": 1.12}, {"member": "(-1/-2)", "HSE06": 2.18, "DD-r²SCAN": 2.78, "HISS": 2.68, "r²SCAN": 1.64}], "agreement": {"margin": 0.03, "all methods": {"on_each_member's_sign": {"disagree": 0}, "on_each_pair's_order": {"agree": 3, "disagree": 0}}, "DD-r²SCAN against HSE06": {"on_each_member's_sign": {"agree": 3, "disagree": 0}, "on_each_pair's_order": {"agree": 3, "disagree": 0}, "mean_difference": 0.47, "mean_absolute_difference_as_percent_of_the_mean_size": 29.4, "mean_absolute_difference_in_changes_between_members_as_percent_of_their_mean_size": 20.0}, "HISS against HSE06": {"on_each_member's_sign": {"agree": 3, "disagree": 0}, "on_each_pair's_order": {"agree": 3, "disagree": 0}, "mean_difference": 0.45, "mean_absolute_difference_as_percent_of_the_mean_size": 28.2, "mean_absolute_difference_in_changes_between_members_as_percent_of_their_mean_size": 5.0}, "r²SCAN against HSE06": {"on_each_member's_sign": {"disagree": 0}, "on_each_pair's_order": {"agree": 3, "disagree": 0}, "mean_difference": -0.67, "mean_absolute_difference_as_percent_of_the_mean_size": 42.0, "mean_absolute_difference_in_changes_between_members_as_percent_of_their_mean_size": 23.1}}}, {"quantity": "the mean of the two charges' relaxation energies, in eV", "methods_and_checks": ["DFT, in supercells of 120 to 224 sites, with the screened hybrid HSE06, r²SCAN with 1/ε∞ of exact exchange (DD-r²SCAN), the middle-range hybrid HISS and plain r²SCAN. Each has its own band edges and its own curves, along the line between the two charges' minima. A small v is a vacancy. These missed their lab check: 20 in HSE06, mostly in GaN, were too large by 0.17 eV on average (53% of their mean), as an offset and not a factor, though changes within a host were good to 28%."], "members": [{"member": "(+1/0)", "note": "HSE06's, DD-r²SCAN's and r²SCAN's rest on an extended curve.", "HSE06": 1.15, "DD-r²SCAN": 1.24, "HISS": 1.28}, {"member": "(0/-1)", "note": "Its own record has further notes. r²SCAN's rests on an extended curve.", "HSE06": 2.69, "DD-r²SCAN": 2.95, "HISS": 3.07, "r²SCAN": 2.32}, {"member": "(-1/-2)", "HSE06": 0.95, "HISS": 1.04, "r²SCAN": 0.84}]}, {"quantity": "the classical barrier to capturing an electron, in eV, where the level is in the gap and the curves give one under 2.5", "methods_and_checks": ["DFT, in supercells of 120 to 224 sites, with the screened hybrid HSE06, r²SCAN with 1/ε∞ of exact exchange (DD-r²SCAN), the middle-range hybrid HISS and plain r²SCAN. Each has its own band edges and its own curves, along the line between the two charges' minima. A small v is a vacancy. These missed their lab check: half of 16 in HSE06 were 0.12 to 2.3 eV where the measured activation energy is under 0.09, so a high one doesn't show that the real capture is slow."], "members": [{"member": "(+1/0)", "note": "HSE06's is over 2.5."}, {"member": "(0/-1)", "note": "Its own record has further notes. HSE06's and HISS's rest on an extended curve.", "HSE06": 0.02, "HISS": 0.01}, {"member": "(-1/-2)"}]}, {"quantity": "the classical barrier to capturing a hole, in eV, where the level is in the gap and the curves give one under 2.5", "methods_and_checks": ["DFT, in supercells of 120 to 224 sites, with the screened hybrid HSE06, r²SCAN with 1/ε∞ of exact exchange (DD-r²SCAN), the middle-range hybrid HISS and plain r²SCAN. Each has its own band edges and its own curves, along the line between the two charges' minima. A small v is a vacancy. These missed their lab check: half of 16 in HSE06 were 0.12 to 2.3 eV where the measured activation energy is under 0.09, so a high one doesn't show that the real capture is slow."], "members": [{"member": "(+1/0)", "note": "HSE06's, DD-r²SCAN's and r²SCAN's rest on an extended curve.", "HSE06": 0.06, "DD-r²SCAN": 0.0, "HISS": 0.01}, {"member": "(0/-1)", "note": "Its own record has further notes. r²SCAN's rests on an extended curve.", "HSE06": 0.01, "DD-r²SCAN": 0.0, "HISS": 0.03, "r²SCAN": 0.07}, {"member": "(-1/-2)", "note": "HSE06's, DD-r²SCAN's, HISS's and r²SCAN's rest on an extended curve."}]}]}